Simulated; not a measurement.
{"formula": "NbMoS3", "space_group": "P2_1/m", "property": "band gap", "method": {"name": "HSE06, without phonons or spin–orbit coupling", "program": "dft", "known_error": "In our tests HSE06 closed several narrow gaps, of up to 0.3 eV, and an optical one of 0.75 eV. A zero can also be false where the real crystal has a lower symmetry."}, "notes": ["The calculation keeps the crystal's symmetry, so it could miss a gap that needs orbitals or charges to order, or atoms to pair."], "structure": {"cell": {"a": 6.233, "b": 3.276, "c": 8.759, "beta": 103.82}, "sites": [["Nb", "2e", 0.1894, 0.25, 0.4923], ["Mo", "2e", 0.3875, 0.25, 0.879], ["S", "2e", 0.5315, 0.25, 0.3362], ["S", "2e", 0.7681, 0.25, 0.9843], ["S", "2e", 0.9954, 0.25, 0.7017]], "relaxed_in": "r²SCAN", "starting_structure": "a calculated one from the Alexandria database"}, "values": {"band_gap_eV": 0.0}, "ground_state": {"method": "r²SCAN", "program": "dft", "energy_above_hull_meV_per_atom": 58, "band_gap_eV": 0.0, "magnetic_order": "none"}, "run_times": {"this_property": ["HSE06 single point with band energies (10 atoms, 96 k-points, bands at 7 k-points): 43 s on 16 vCPUs (Intel Xeon).", "HSE06 single point (10 atoms, 96 k-points): 10 s on 16 vCPUs (AMD EPYC).", "Together these used 14 vCPU-minutes."]}}